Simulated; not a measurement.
{"formula": "BaSeS", "space_group": "Cmcm", "property": "infrared spectrum", "method": {"name": "r²SCAN+rVV10, from the harmonic vibrations at Γ and the Born charges, with the response to a field in r²SCAN", "program": "dft", "known_error": "In our tests of r²SCAN on 200 measured infrared and Raman lines of 41 crystals, half of the frequencies were within 1.6% and nine in ten within 7%, soft ones worst, but no intensity was compared with a measurement."}, "notes": ["By symmetry, the optical modes are 3Ag + 3B1g + 3B3g, seen in Raman spectra alone; and 2B1u + 2B2u + 2B3u, seen in infrared spectra alone.", "Only a few kinds of bond are examined in naming a mode's motion, so it may also stretch others.", "The lines are at their harmonic, transverse frequencies. Stability away from Γ wasn't calculated. Intensities are areas, averaged over directions and for a mole of the formula as it's written. A relative one has the largest as 100, and is null where symmetry forbids the line. Brackets give the direction of the field that is absorbed. Only the main shares of the kinetic energy are given.", "The remaining notes are on the crystal's structure and ground state.", "The gap in r²SCAN+rVV10 is typically 20 to 30% too narrow, by our tests."], "caution": "Some of these results are doubtful; see the notes after them.", "structure": {"cell": {"a": 4.366, "b": 19.017, "c": 4.361}, "sites": [["Ba", "4c", 0, 0.1399, 0.25], ["Se", "4c", 0, 0.4325, 0.25], ["S", "4c", 0, 0.3127, 0.25]], "relaxed_in": "r²SCAN+rVV10", "starting_structure": "a calculated one from the Alexandria database"}, "values": {"infrared_active_lines": 6, "strongest_line_cm-1": 130, "its_intensity_km_per_mol": 175, "total_intensity_km_per_mol": 600, "highest_polar_longitudinal_frequency_cm-1": 387, "lines": [{"frequency_cm-1": 9, "symmetry": "B3g", "relative_intensity": null, "raman_active": true, "kinetic_energy": "Ba 51%, Se 36%"}, {"frequency_cm-1": 13, "symmetry": "B1g", "relative_intensity": null, "raman_active": true, "kinetic_energy": "Ba 65%, S 23%"}, {"frequency_cm-1": 62, "symmetry": "B1u (∥ c)", "relative_intensity": 0, "raman_active": false, "kinetic_energy": "Se 63%, S 23%", "motion": "turns SeS groups"}, {"frequency_cm-1": 64, "symmetry": "B3g", "relative_intensity": null, "raman_active": true, "kinetic_energy": "Se 62%, Ba 22%, S 16%", "motion": "turns SeS groups"}, {"frequency_cm-1": 66, "symmetry": "Ag", "relative_intensity": null, "raman_active": true, "kinetic_energy": "Ba 89%"}, {"frequency_cm-1": 82, "symmetry": "B1g", "relative_intensity": null, "raman_active": true, "kinetic_energy": "Se 85%", "motion": "turns SeS groups"}, {"frequency_cm-1": 90, "symmetry": "B2u (∥ b)", "relative_intensity": 48, "raman_active": false, "kinetic_energy": "Ba 45%, Se 41%", "motion": "shifts SeS groups"}, {"frequency_cm-1": 90, "symmetry": "B3u (∥ a)", "relative_intensity": 15, "raman_active": false, "kinetic_energy": "Se 67%, Ba 21%"}, {"frequency_cm-1": 121, "symmetry": "Ag", "relative_intensity": null, "raman_active": true, "kinetic_energy": "Se 72%, S 17%", "motion": "shifts SeS groups"}, {"frequency_cm-1": 130, "symmetry": "B1u (∥ c)", "relative_intensity": 100, "raman_active": false, "kinetic_energy": "S 64%, Ba 31%"}, {"frequency_cm-1": 134, "symmetry": "B3u (∥ a)", "relative_intensity": 82, "raman_active": false, "kinetic_energy": "S 75%, Ba 24%"}, {"frequency_cm-1": 138, "symmetry": "B1g", "relative_intensity": null, "raman_active": true, "kinetic_energy": "S 67%, Ba 31%"}, {"frequency_cm-1": 140, "symmetry": "B3g", "relative_intensity": null, "raman_active": true, "kinetic_energy": "S 72%, Ba 27%"}, {"frequency_cm-1": 365, "symmetry": "B2u (∥ b)", "relative_intensity": 98, "raman_active": false, "kinetic_energy": "S 73%, Se 27%", "motion": "stretches Se–S"}, {"frequency_cm-1": 383, "symmetry": "Ag", "relative_intensity": null, "raman_active": true, "kinetic_energy": "S 80%, Se 20%", "motion": "stretches Se–S"}]}, "ground_state": {"method": "r²SCAN+rVV10", "program": "dft", "energy_above_hull_meV_per_atom": 55, "magnetic_order": "none"}, "notes_on_the_results": {"notes": ["The second strongest line, at 365 cm⁻¹, is 98% as strong as the strongest, so a small error could make them change places.", "The Born charges, as means over directions and each element's atoms, are 2.80 for Ba, −0.80 for Se and −2.00 for S. A line's dipole needn't follow from the mean Born charges, since their principal values run from −1.51 to 0.26 for Se and from −2.65 to −1.56 for S.", "The lowest vibration at Γ, at 9 cm⁻¹, is too near zero to tell whether the crystal would distort."]}, "run_times": {"this_property": ["r²SCAN+rVV10 finite-difference Γ-point phonons with their ground state (6 atoms, 128 k-points): 39 s on 16 vCPUs (Intel Xeon).", "r²SCAN DFPT permittivity and Born charges with their ground state (6 atoms, 128 k-points, further k-points of its own for the field's response): 59 s on 16 vCPUs (Intel Xeon).", "Together these used 26 vCPU-minutes."]}}